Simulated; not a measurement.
{"formula": "Rb3VBr6", "space_group": "P2_1/c", "property": "effective masses", "method": {"name": "r²SCAN+U+rVV10 without spin–orbit coupling or phonons, as the bare bands' conductivity masses, averaged over each edge's carriers at 300 K", "program": "The DFT code and BoltzTraP2 26.3.1"}, "notes": ["A carrier's mass is the harmonic mean over directions.", "The distance to the next band is the least at one k-point, among the states within 0.1 eV of the edge.", "A density-of-states mass is that of one band with both spins which would hold as many carriers.", "Spin–orbit coupling splits a degenerate valence top, and can make the holes' density-of-states mass lighter.", "The moments are held in their order, which a real crystal may have lost at 300 K. Another order, even of nearly the same energy, can halve or double a heavy mass.", "Values are capped at 50 mₑ. A heavier mass is only rough, and the interpolation's noise can make it far too light.", "These masses can depend strongly on the U, and with the same U two codes differed by a quarter in one of our tests. Real carriers in such a crystal may hop as small polarons, which are left out.", "Coordinates of k are in the reciprocal axes of the conventional cell.", "The remaining notes are on the crystal's structure and ground state.", "In our tests on five chlorides and bromides, the gap in r²SCAN with a U was up to 1.5 eV too narrow.", "r²SCAN+U+rVV10 can choose the wrong magnetic order, or give one to a crystal that really has none."], "caution": "Some of these results are doubtful; see the notes after them.", "structure": {"cell": {"a": 7.618, "b": 8.258, "c": 13.577, "beta": 124.88}, "sites": [["Rb", "2a", 0, 0, 0], ["Rb", "4e", 0.2858, 0.081, 0.7538], ["V", "2d", 0.5, 0, 0.5], ["Br", "4e", 0.18, 0.0298, 0.2824], ["Br", "4e", 0.2656, 0.6597, 0.0458], ["Br", "4e", 0.3981, 0.233, 0.0529]], "relaxed_in": "r²SCAN+U+rVV10 (U = 1 eV on V)", "starting_structure": "a calculated one from the Alexandria database"}, "values": {"electron_mass_mₑ": 34, "electron_masses_by_direction_mₑ": {"at 18° from the normal to the bc plane": 21, "along b": 33, "at 18° from c": "over 50"}, "electron_density_of_states_mass_mₑ": 9.3, "effective_density_of_conduction_states_at_300_K_per_cm3": 7.1e+20, "conduction_bottom_at": "Γ", "distance_to_the_next_conduction_band_of_its_spin_eV": 0.0, "distance_to_the_conduction_bottom_of_the_other_spin_eV": 1.23, "hole_mass_mₑ": 12, "hole_masses_by_direction_mₑ": {"at 10° from a": 7.0, "along b": 16, "at 10° from the normal to the ab plane": 24}, "hole_density_of_states_mass_mₑ": 8.2, "effective_density_of_valence_states_at_300_K_per_cm3": 5.8e+20, "valence_top_at": "zone-boundary point k = (0.5, 0.5, −0.5)", "distance_to_the_next_valence_band_of_its_spin_eV": 0.0, "distance_to_the_valence_top_of_the_other_spin_eV": 0.38}, "ground_state": {"method": "r²SCAN+U+rVV10", "program": "dft", "energy_above_hull_meV_per_atom": 29, "magnetic_order": "ferromagnetic", "kind_of_order_is_decided_in_this_method": false}, "notes_on_the_results": {"notes": ["Electrons, whose edge lies at Γ: 21.4 mₑ at 18° from the normal to the bc plane, 33.1 along b and 84 at 18° from c, with a harmonic mean of 33.8. Their density-of-states mass, that of one band with both spins which would hold as many carriers as all their valleys do, is 9.30 mₑ. At the edge's own wavevector, the next band of its spin lies 0.09 eV higher. Among the states within 0.1 eV of the edge, that vertical distance falls to zero. The other spin's edge lies about 1.23 eV higher.", "Two bands of one spin meet at the valence top, to within 5 meV.", "HSE06 puts the valence top at Γ, so the holes' masses may differ from these.", "The gap of these bands, 1.55 eV, is well under HSE06's, 2.89, but HSE06 can overstate the gaps of such compounds, so either may be the nearer.", "A check of the slopes at some points suggests that the interpolation makes the electrons about 12% too heavy.", "The remaining notes are on the crystal's structure and ground state.", "Another structure of this formula, one built by analogy with a form of Rb₃CrBr₆, in space group R-3c, lies 16 meV per atom below the crystal.", "The magnetic order is undecided, since the lowest states are too close to rank with confidence. The spins lie 7.6 Å or more apart and hardly couple, so they would be paramagnetic at all but the lowest temperatures."], "on_the_method": {"known_error": "We have no test on magnets or on bands as narrow as its electrons' and holes', whose masses depend strongly on the functional and the U, and whose real carriers often hop as small polarons."}}, "run_times": {"this_property": ["r²SCAN+U+rVV10 single point with band energies, 5 runs (20 atoms, 72 k-points, spin-polarised): from 18 s (bands at 25 k-points) to 3.0 min (bands at 320 k-points) on 16 vCPUs, summing to 8.2 min.", "BoltzTraP2, band interpolation and Boltzmann transport (20 atoms, 15 bands, 262 irreducible k-points): 4 s on 4 vCPUs (Intel Xeon).", "Together these used 2.2 vCPU-hours."]}}